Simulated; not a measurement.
{"formula": "MgGeN2", "space_group": "I-42d", "property": "point defect", "of": {"defect": "N vacancy"}, "method": {"name": "DD-RSH-CAM supercell at one k-point, with the atoms held where r²SCAN left them after a search in PBEsol, and corrected for its size", "program": "VASP 6.6.1, with our DFT code for the band gap and the permittivities, and pydefect 0.10.1 for the correction", "known_error": "Seven anion vacancies' levels were 0.2 eV from measured ones on average."}, "notes": ["Charges from +3 to −1 were calculated, in a supercell of 80 atoms whose images lie 9.8 Å apart. There, at one mean-value k-point, away from Γ, VASP relaxed eleven defect structures with PBEsol, and then, with r²SCAN, the best at each charge that the defect held. A relaxation stops, often at its first step in the second functional, once it is predicted to gain under 4 meV more in the first or 8 meV in the second, and that gain is counted. One that runs out of steps may have up to 50 meV left. The size correction (after Kumagai and Oba) uses a static permittivity of 8.3 to 9.7 by axis.", "The remaining notes are on the crystal's structure and ground state.", "The gap in r²SCAN is typically 20 to 30% too narrow, by our tests."], "caution": "Some of these results are doubtful; see the notes after them.", "structure": {"cell": {"a": 4.681, "c": 8.559}, "sites": [["Mg", "4a", 0, 0, 0], ["Ge", "4b", 0, 0, 0.5], ["N", "8d", 0.2889, 0.25, 0.125]], "relaxed_in": "r²SCAN", "starting_structure": "a calculated one from the Alexandria database"}, "values": {"host_band_gap_eV": 4.62, "stable_charges": [3, 2, 1, 0, -1], "transition_levels": [{"charges": "+3/+2", "above_valence_band_eV": 1.02, "below_conduction_band_eV": 3.6}, {"charges": "+2/+1", "above_valence_band_eV": 1.1, "below_conduction_band_eV": 3.51}, {"charges": "+1/0", "above_valence_band_eV": 3.32, "below_conduction_band_eV": 1.29}, {"charges": "0/-1", "above_valence_band_eV": 3.9, "below_conduction_band_eV": 0.72}]}, "ground_state": {"method": "r²SCAN", "program": "our DFT code", "energy_above_hull_meV_per_atom": 27, "magnetic_order": "none"}, "notes_on_the_results": {"notes": ["VASP then ran DD-RSH-CAM on five of the defect's structures and on the perfect cell, with the atoms held. Those are the states that were stable in r²SCAN or might become so, and the hybrid hasn't tested any other charge. The valence-band top is the perfect cell's highest level, moved by r²SCAN's step from its k-point to the true top, and the gap of 4.6 eV is DD-RSH-CAM's by our DFT code. DD-RSH-CAM's share of exact exchange falls from 100% at short range to 21% at long range, which is the inverse of the crystal's electronic permittivity, and is half way between at 0.3 Å.", "As the Fermi level rises through the gap, the defect's charge goes from +3 to +2, then +1, then 0, then −1. (+3/+2) lies 1.02 eV above the valence-band top and 3.60 eV below the conduction-band bottom. (+2/+1) lies 1.10 eV above the valence-band top and 3.51 eV below the conduction-band bottom. (+1/0) lies 3.32 eV above the valence-band top and 1.29 eV below the conduction-band bottom. (0/−1) lies 3.90 eV above the valence-band top and 0.72 eV below the conduction-band bottom.", "Counting from the valence-band top, the study from r²SCAN's energies, in HSE06's gap of 4.0 eV, has (+3/+2) at 0.28 eV; (+2/+1) at 0.43 eV; (+1/0) at 2.71 eV; (0/−1) at 3.28 eV. That puts (+3/+2) 3.68 eV, (+2/+1) 3.53 eV, (+1/0) 1.24 eV and (0/−1) 0.68 eV below HSE06's conduction-band bottom.", "At a charge of +3, its 2 nearest Ge (at first 1.87 Å away) move about 0.45 Å outwards, and its 2 nearest Mg (at first 2.08 Å away) move about 0.3 Å outwards. At a charge of +2, with one unpaired electron and 70% of the atoms' spin on two Ge and four N, its 2 nearest Ge (at first 1.87 Å away) move about 0.2 Å outwards, and its 2 nearest Mg (at first 2.08 Å away) move about 0.2 Å outwards. At a charge of +1, its 2 nearest Ge (at first 1.87 Å away) move about 0.05 Å inwards, and its 2 nearest Mg (at first 2.08 Å away) move about 0.1 Å outwards. At a charge of 0, with one unpaired electron and 75% of the atoms' spin on two Ge and two N, its 2 nearest Ge (at first 1.87 Å away) move about 0.05 Å inwards, and its 2 nearest Mg (at first 2.08 Å away) move by under 0.05 Å on average. At a charge of −1, its 2 nearest Ge (at first 1.87 Å away) move about 0.05 Å inwards, and its 2 nearest Mg (at first 2.08 Å away) move about 0.1 Å inwards.", "At a charge of +1, DD-RSH-CAM leaves a force of 0.8 eV/Å, net of any in the perfect cell, on an atom, so that state might gain up to some tenths of an eV by relaxing.", "The charge +2 is stable by only 0.04 eV, which is within this method's error, so it may not be stable at all.", "The remaining notes are on the crystal's structure and ground state.", "The crystal lies 27 meV per atom above another structure of this formula, one from the Materials Project in space group Pna2_1."]}, "run_times": {"this_property": ["Our DFT code, r²SCAN DFPT permittivity and Born charges with their ground state (8 atoms, 5×5×5 k-mesh, further k-points of its own for the field's response): 15 s on 4 vCPUs (AMD EPYC).", "Our DFT code, RPA@r²SCAN dielectric matrix at one q-point with its ground state (8 atoms, 9 k-points, 842 empty bands, 150 eV screening cutoff): 26 s on 4 vCPUs (AMD EPYC).", "Our DFT code, DD-RSH-CAM single point (8 atoms, 75 k-points): 12 s on 16 vCPUs (AMD EPYC).", "Our DFT code, DD-RSH-CAM's screened stand-in single point with band energies (8 atoms, 75 k-points, bands at 2 k-points): 21 s on 16 vCPUs (AMD EPYC).", "Our DFT code, r²SCAN single point (8 atoms, 5×5×5 k-mesh): 5 s on 4 vCPUs (AMD EPYC).", "Our DFT code, HSE06 single point with band energies (8 atoms, 75 k-points, bands at 2 k-points): 18 s on 16 vCPUs (AMD EPYC).", "Our DFT code, r²SCAN single point with band energies (8 atoms, 6×6×6 k-mesh, bands at 4 k-points): 6 s on 4 vCPUs (AMD EPYC).", "Our DFT code, r²SCAN DFPT Γ-point phonons, permittivity and Born charges with their ground state (8 atoms, 5×5×5 k-mesh, further k-points of its own for the field's response): 35 s on 4 vCPUs (AMD EPYC).", "pydefect, finite-size charge corrections, 16 runs: 2 to 3 s each on 4 vCPUs (Intel Xeon), summing to 33 s.", "Its runs, timed or not, include those on the perfect crystal, and the semilocal search for the defect's structures."]}}